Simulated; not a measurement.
{"formula": "BaPdScTe3", "space_group": "P2_1/m", "property": "relaxed structure and formation energy", "method": {"name": "r²SCAN+rVV10", "program": "dft"}, "notes": ["A learned potential took the relaxation's first steps, and DFT finished it. No distortion of lower symmetry was looked for, except any that an order of spins or orbitals brings, so the crystal may be unstable against one.", "The values with spin–orbit coupling rest on a further run, with no atom moved. All the others leave it out.", "The hull is built from a list of measured and predicted phases of these elements, in the same method. Most of those were relaxed by a learned potential and then loosely by DFT, which in a few left the potential's cell as it was.", "In our tests the cohesive energies of 22 transition metals missed by 0.4 eV per atom on average, and a compound carries its elements' errors in proportion.", "The states at the Fermi level are averaged over about 0.1 eV.", "A label such as Te1 counts that element's sites, in the structure's order.", "Our list of phases has no other structure of this formula, so none was compared."], "structure": {"cell": {"a": 8.861, "b": 4.348, "c": 9.843, "beta": 105.82}, "sites": [["Ba", "2e", 0.1967, 0.25, 0.2551], ["Pd", "2e", 0.082, 0.25, 0.5826], ["Sc", "2e", 0.6798, 0.25, 0.1522], ["Te", "2e", 0.1107, 0.25, 0.8758], ["Te", "2e", 0.5462, 0.25, 0.841], ["Te", "2e", 0.7654, 0.25, 0.4576]], "relaxed_in": "r²SCAN+rVV10", "before_relaxation": {"source": "a calculated one from the Alexandria database", "space_group": "P2_1/m", "cell": {"a": 8.94, "b": 4.369, "c": 9.988, "beta": 106.4}, "sites": [["Ba", "2e", 0.1984, 0.25, 0.2558], ["Pd", "2e", 0.0837, 0.25, 0.5884], ["Sc", "2e", 0.6815, 0.25, 0.1553], ["Te", "2e", 0.1108, 0.25, 0.876], ["Te", "2e", 0.5465, 0.25, 0.8447], ["Te", "2e", 0.7653, 0.25, 0.4578]]}}, "values": {"formation_energy_eV_per_atom": -1.357, "energy_above_hull_meV_per_atom": 58, "cohesive_energy_eV_per_atom": 4.42, "band_gap_eV": 0.0, "states_at_fermi_level_per_eV_per_atom": 0.31, "unenhanced_sommerfeld_coefficient_mJ_per_K2_per_mol_of_atoms": 0.74, "density_g_per_cm3": 6.11, "volume_Å3_per_atom": 30.4, "magnetic_order": "none", "formation_energy_with_spin_orbit_eV_per_atom": -1.351, "band_gap_with_spin_orbit_eV": 0.0, "states_at_fermi_level_with_spin_orbit_per_eV_per_atom": 0.31, "dimensions_of_bonding": 3, "is_polar": false, "nearest_neighbours_Å": {"Pd–Te": 2.65, "Sc–Te": 2.89, "Ba–Te": 3.45}, "neighbours": {"Ba": "7 Te at 3.45 to 3.60 Å", "Pd": "4 Te (2 at 2.65, 1 at 2.74 and 1 at 2.83 Å) and 2 Pd at 2.86 Å [PdTe₄ tetrahedron, angles 104 to 116°]", "Sc": "6 Te (1 at 2.89, 2 at 2.92 and 3 at 2.97 Å) [ScTe₆ octahedron, angles 85 to 96°]", "Te1": "1 Pd at 2.83 Å, 2 Sc at 2.92 Å and 3 Ba (2 at 3.45 and 1 at 3.60 Å)", "Te2": "3 Sc at 2.97 Å and 2 Ba at 3.46 Å", "Te3": "3 Pd (2 at 2.65 and 1 at 2.74 Å), 1 Sc at 2.89 Å and 2 Ba at 3.51 Å"}, "shortest_distances_of_other_pairs_Å": {"Pd–Sc": 3.6, "Ba–Pd": 3.64}, "lowest_mixture_of_other_formulas": [{"formula": "BaSc2Te4", "space_group": "Pnma", "share_of_atoms": 0.557, "formation_energy_eV_per_atom": -1.666, "structure_is_from": "the Materials Project"}, {"formula": "Pd3Te2", "space_group": "R32", "share_of_atoms": 0.227, "formation_energy_eV_per_atom": -0.389, "structure_is_from": "OQMD"}, {"formula": "BaTe", "space_group": "Fm-3m", "share_of_atoms": 0.174, "formation_energy_eV_per_atom": -2.114, "structure_is_from": "the Materials Project"}, {"formula": "Sc2Pd8Te", "space_group": "P4/mmm", "share_of_atoms": 0.042, "formation_energy_eV_per_atom": -0.74, "structure_is_by_analogy": true}], "energy_above_that_mixture_meV_per_atom": 58}, "notes_on_the_results": {"notes": ["Through its 7 Te, Ba shares faces with 2 Ba, edges with 2 Ba, 3 Pd and 4 Sc, and corners with 3 Pd and 6 Sc. Through its 4 Te, Pd shares edges with 3 Ba, 2 Pd and 2 Sc, and corners with 3 Ba, 2 Pd (Pd–Te–Pd 110°) and 1 Sc. Through its 6 Te, Sc shares edges with 4 Ba, 2 Pd and 4 Sc, and corners with 6 Ba and 1 Pd.", "The formation energy is relative to bcc Ba, fcc Pd (ferromagnetic in r²SCAN+rVV10, unlike the real metal; the moments lower that metal by about 10 meV per Pd atom), hcp Sc (ferromagnetic in r²SCAN+rVV10, unlike the real metal; the moments lower that metal by about 40 meV per Sc atom) and trigonal Te.", "No lower state came from starting with parallel or opposed spins."], "on_the_method": {"known_error": "On compounds with a large volume per atom in our tests, it missed measured formation enthalpies by 0.06 eV per atom and volumes by 1.7% on average. Its competing phases and elements may have used any of our builds. Put on one zero, their energies agreed within 0.13 meV per atom in nine of ten, but about one magnetic run in fifty ended in another state."}}, "run_times": {"relaxation_and_ground_state": ["The learned potential PET-MAD, first guess at the structure, which DFT may not use (12 atoms): 17 s on 4 vCPUs (AMD EPYC).", "r²SCAN+rVV10 single point, 2 runs (12 atoms): 13 s (80 k-points, light settings) and 19 s (24 k-points, spin-polarised) on 4 vCPUs (AMD EPYC).", "r²SCAN+rVV10 single point, 11 runs: from 6 s (12 atoms, 96 k-points, light settings) to 39 s (24 atoms, 40 k-points, spin-polarised, light settings) on 16 vCPUs (AMD EPYC), summing to 3.2 min.", "r²SCAN+rVV10 relaxation (12 atoms, 120 k-points, 7 steps): 23 s on 16 vCPUs (AMD EPYC).", "r²SCAN+rVV10 single point with band energies (12 atoms, 144 k-points, bands at 195 k-points): 24 s on 16 vCPUs (AMD EPYC).", "r²SCAN+rVV10 single point with density of states (12 atoms, 48 k-points, 384-point k-mesh for the density of states): 17 s on 16 vCPUs (AMD EPYC).", "r²SCAN+rVV10+SOC single point with density of states (12 atoms, 48 k-points, 384-point k-mesh for the density of states): 51 s on 16 vCPUs (AMD EPYC).", "Together these used 86 vCPU-minutes."]}}